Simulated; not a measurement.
{"material": "amorphous SiO₂/largely crystalline HfO₂ with an oxide layer of 75% Ho and 25% Ba", "family": "dipole layers between amorphous silica and largely crystalline hafnia", "design": {"dopant": "Ba", "codopant": "Ho", "share": 75}, "added_cations_1e14_per_cm2": {"Ba": 1.81, "Ho": 5.44}, "method": "Learned potentials made this structure. NEP89 quenched the two films, and PET-MAD relaxed them, and then, with every mass set to 25 u, melted the middle of the stack at 5000 K, held it at 3200 K for 4.5 ps, cooled it to 1400 K in 9 ps and then to 100 K, and relaxed it. r²SCAN in our DFT code at 500 eV (PAW, Γ point, dipole correction) then relaxed it for up to 12 steps, towards 0.12 eV/Å. Atoms tagged 0 stayed where the potentials put them, and those tagged 2 moved as one body. The undoped stacks' and crystalline oxides' values were calculated beforehand in our DFT code, with the same PAW files. A threshold shift is the vacuum step of a blank, which is the same stack with a layer of HfO₂, less this stack's. The learned potential is poor for open 4f shells, so it melted Y in place of Ho, and only the DFT relaxation tells the two apart. There Ho is trivalent, with its 4f electrons held in the core, so their levels are left out of the gap.", "check_against_measurements": "This method missed its check: for six elements, differences between mean shifts were 0.32 V off, where 0.25 was allowed and predicting no change gives 0.44. That supports a large change's direction, and not its size. The other quantities are unchecked. No measured shift was compared for Ba. No measured shift was compared for Ho.", "limits": "There is no silicon channel, gate metal or fixed charge, and the layer was put at the interface by hand. The potentials have no explicit long-range electrostatics. PET-MAD's energies favour large dipoles more than r²SCAN's do, so it probably exaggerates differences between layers. The slab's free faces can set its gap. The melt's height is fixed by an assumed volume for each oxide, which the added thickness mostly repeats.", "note": "This is one small glass. Its step scatters from glass to glass by 0.6 to 1.2 V, depending on the layer, so only the mean of many is a prediction. A state's shares are as our DFT code divides it among the atoms, and another division would give other shares.", "caution": "Some of these results are doubtful; see the notes after them.", "zero_of_the_shifts": "The blank only adds HfO₂ to HfO₂, which should shift nothing, yet its vacuum step lies 0.26 ± 0.05 V from that of the stack with no layer, for an unknown cause. So the zero of these shifts is unsure by about that much, and those from the blank were mostly more negative than the measured ones.", "threshold_shift_of_all_cells_V": {"mean": -0.553, "standard_error": 0.078, "cells": 128, "mean_from_the_stack_with_no_layer": -0.289}, "r2SCAN": {"vacuum_step_hafnia_less_silica_eV": -0.931, "slab_gap_eV": 4.189, "highest_filled_state_shares": {"Si": 0.0, "O": 0.93, "Hf": 0.01, "Ho": 0.04, "Ba": 0.02}, "lowest_empty_state_shares": {"Si": 0.0, "O": 0.4, "Hf": 0.6, "Ho": 0.0, "Ba": 0.0}, "threshold_shift_V": -0.921, "largest_force_left_eV_per_angstrom": 0.102, "dopants": {"Ba": {"effective_coordination_number": 5.87, "oxygen_bond_angstrom": 2.773, "share_of_its_oxygens_on_Si": 0.42, "share_of_its_oxygens_on_Hf": 0.5}, "Ho": {"effective_coordination_number": 5.36, "oxygen_bond_angstrom": 2.24, "share_of_its_oxygens_on_Si": 0.29, "share_of_its_oxygens_on_Hf": 0.74}}, "Si_O_Si_bridges": 44, "oxygens_on_one_Si": 9, "O_O_bonds": 0}, "structure_from_the_learned_potentials": {"cell_angstrom": [10.5, 10.5, 29.0], "elements": "Si Si Si O O O O O Si O O O O O O O O O Si O Si O O O Si O O O O O Si O Si O O Si Si O Si Si Si O O O Si O O O Si O O Si O Si Si O O O O O O O O Si O O O Si Si O Si Si Hf O O Hf Hf O Hf O O O O O O Hf O Hf O Hf Hf O O Hf Hf O O O O Hf O O Hf O O O O Hf Hf Hf O Hf O O O O O Hf O O O O O Hf O Hf Hf O Hf O O O Hf O Hf O O O O O Hf O O O O Ho Ho O O Ba Ho O O Ho O Ba O O Ho Ho O O O", "tags": "1010001100100101101101001010101101011000111101100110110100011001010110001221222122211212222212121222111211211122111121211121212211112222212111211111111111111111111", "positions_angstrom": [[7.82, 9.089, 12.386], [5.356, 6.507, 5.836], [5.579, 1.486, 9.123], [4.18, 5.397, 5.675], [1.628, 4.806, 5.603], [1.114, 8.47, 7.77], [4.69, 2.087, 10.328], [5.487, 4.109, 12.474], [8.049, 5.33, 6.048], [6.78, 2.412, 8.5], [0.011, 0.93, 10.656], [6.089, 2.103, 5.984], [2.906, 4.525, 7.899], [3.107, 3.098, 11.98], [0.042, 10.028, 5.971], [7.79, 3.384, 11.47], [8.819, 7.814, 12.807], [6.75, 5.894, 5.242], [2.846, 5.585, 9.198], [6.084, 9.156, 12.032], [1.043, 8.726, 6.178], [5.541, 8.028, 9.712], [2.514, 9.02, 5.618], [9.442, 9.755, 8.304], [0.448, 1.937, 9.442], [4.476, 9.098, 7.522], [2.732, 8.243, 11.958], [7.927, 3.803, 6.556], [2.867, 0.34, 11.131], [8.487, 1.21, 6.753], [9.109, 3.987, 10.758], [1.992, 2.337, 9.725], [0.017, 8.71, 8.928], [3.209, 7.704, 14.471], [3.513, 2.834, 5.962], [3.144, 1.94, 10.804], [10.188, 0.634, 12.224], [0.571, 7.324, 5.517], [4.574, 1.642, 6.335], [4.758, 7.742, 8.356], [6.984, 3.55, 12.907], [0.894, 8.97, 10.286], [6.17, 0.078, 9.625], [6.853, 2.107, 13.656], [0.358, 5.767, 5.956], [9.839, 3.081, 9.627], [10.144, 1.784, 13.326], [5.62, 6.753, 7.418], [9.351, 6.058, 8.482], [1.499, 5.831, 10.032], [8.775, 5.272, 9.78], [4.083, 9.208, 5.941], [3.99, 4.984, 10.267], [2.607, 7.045, 13.155], [9.804, 0.37, 7.175], [9.695, 7.403, 9.303], [4.896, 7.964, 5.217], [0.142, 5.61, 7.577], [4.504, 1.344, 7.94], [0.878, 10.045, 12.618], [3.455, 5.705, 12.731], [0.369, 1.413, 7.88], [4.37, 0.25, 5.517], [4.038, 4.493, 11.825], [9.456, 5.36, 5.221], [1.064, 6.621, 13.265], [3.315, 7.041, 8.522], [1.923, 9.55, 11.459], [6.39, 9.193, 10.412], [8.207, 6.273, 7.368], [3.06, 4.377, 6.276], [7.349, 2.369, 6.964], [7.469, 5.328, 15.893], [9.985, 5.249, 23.727], [6.488, 8.056, 23.783], [8.653, 8.042, 14.922], [1.238, 9.207, 23.352], [9.987, 10.498, 23.728], [8.236, 3.956, 23.356], [4.966, 1.238, 18.023], [1.237, 7.737, 21.961], [1.235, 5.212, 21.769], [2.986, 5.249, 23.723], [7.31, 9.366, 14.034], [6.439, 9.328, 19.221], [2.987, 1.373, 22.253], [4.17, 0.13, 14.382], [8.239, 9.206, 23.356], [6.484, 2.806, 23.784], [6.486, 1.37, 22.258], [1.236, 3.957, 23.351], [8.234, 2.485, 21.97], [9.323, 2.192, 15.846], [2.988, 6.623, 22.253], [8.441, 0.906, 14.637], [4.745, 10.462, 21.77], [6.518, 6.384, 20.189], [2.988, 8.059, 23.778], [4.742, 5.213, 21.771], [4.737, 3.956, 23.353], [6.133, 3.936, 19.416], [0.896, 3.591, 18.383], [1.271, 10.072, 19.43], [8.237, 7.736, 21.967], [9.664, 9.812, 15.043], [9.958, 6.0, 19.901], [8.236, 5.209, 21.773], [8.021, 5.085, 19.627], [3.137, 7.653, 18.075], [6.702, 2.425, 18.256], [4.739, 7.737, 21.965], [9.984, 1.37, 22.256], [1.288, 0.844, 17.933], [6.742, 0.558, 15.889], [7.699, 4.523, 13.995], [8.012, 0.708, 18.088], [8.236, 10.46, 21.773], [6.591, 9.548, 17.223], [6.486, 5.247, 23.73], [9.996, 0.97, 20.059], [2.993, 6.576, 20.079], [4.546, 6.27, 17.898], [1.235, 10.462, 21.769], [8.347, 10.192, 19.771], [9.99, 8.058, 23.779], [4.757, 5.384, 19.62], [4.74, 9.207, 23.354], [1.234, 2.486, 21.962], [1.444, 5.095, 19.545], [3.267, 9.156, 19.43], [6.501, 1.213, 20.189], [8.11, 5.828, 17.807], [6.488, 6.62, 22.257], [4.737, 2.487, 21.964], [9.986, 6.621, 22.255], [6.487, 10.497, 23.732], [2.988, 10.499, 23.722], [8.469, 3.264, 18.921], [2.985, 2.809, 23.777], [1.37, 8.766, 17.746], [4.748, 0.063, 19.705], [2.979, 1.101, 20.081], [9.987, 2.808, 23.78], [9.895, 8.952, 19.483], [8.258, 8.528, 16.954], [2.846, 2.425, 18.094], [5.032, 1.864, 15.197], [3.076, 2.39, 15.967], [1.536, 6.269, 17.941], [1.792, 10.357, 15.397], [10.46, 6.621, 11.435], [3.223, 4.051, 19.511], [9.36, 6.243, 15.583], [9.945, 2.054, 17.939], [10.055, 4.566, 11.914], [0.314, 4.106, 14.382], [6.462, 3.556, 16.576], [8.685, 0.039, 12.438], [9.996, 7.305, 17.931], [5.096, 8.77, 14.408], [4.751, 8.848, 16.81], [6.759, 7.033, 15.231], [7.958, 8.897, 10.67]]}, "structure_after_r2SCAN": {"cell_angstrom": [10.5, 10.5, 29.0], "elements": "Si Si Si O O O O O Si O O O O O O O O O Si O Si O O O Si O O O O O Si O Si O O Si Si O Si Si Si O O O Si O O O Si O O Si O Si Si O O O O O O O O Si O O O Si Si O Si Si Hf O O Hf Hf O Hf O O O O O O Hf O Hf O Hf Hf O O Hf Hf O O O O Hf O O Hf O O O O Hf Hf Hf O Hf O O O O O Hf O O O O O Hf O Hf Hf O Hf O O O Hf O Hf O O O O O Hf O O O O Ho Ho O O Ba Ho O O Ho O Ba O O Ho Ho O O O", "tags": "1010001100100101101101001010101101011000111101100110110100011001010110001221222122211212222212121222111211211122111121211121212211112222212111211111111111111111111", "positions_angstrom": [[7.9, 9.136, 12.313], [5.356, 6.507, 5.836], [5.582, 1.492, 9.119], [4.18, 5.397, 5.675], [1.628, 4.806, 5.603], [1.114, 8.47, 7.77], [4.724, 2.133, 10.32], [5.524, 4.12, 12.403], [8.049, 5.33, 6.048], [6.78, 2.412, 8.5], [0.087, 0.901, 10.565], [6.089, 2.103, 5.984], [2.906, 4.525, 7.899], [3.121, 3.12, 11.956], [0.042, 10.028, 5.971], [7.826, 3.374, 11.377], [8.927, 7.87, 12.671], [6.75, 5.894, 5.242], [2.855, 5.584, 9.188], [6.147, 9.148, 12.024], [1.043, 8.726, 6.178], [5.538, 8.028, 9.715], [2.514, 9.02, 5.618], [9.442, 9.755, 8.304], [0.503, 1.964, 9.408], [4.476, 9.098, 7.522], [2.843, 8.284, 11.892], [7.927, 3.803, 6.556], [2.914, 0.357, 11.057], [8.487, 1.21, 6.753], [9.162, 3.997, 10.736], [2.043, 2.371, 9.683], [0.017, 8.71, 8.928], [3.325, 7.75, 14.399], [3.513, 2.834, 5.962], [3.178, 1.966, 10.774], [10.274, 0.651, 12.136], [0.571, 7.324, 5.517], [4.574, 1.642, 6.335], [4.758, 7.742, 8.356], [7.035, 3.583, 12.806], [0.929, 8.94, 10.268], [6.14, 0.079, 9.624], [6.952, 2.147, 13.56], [0.358, 5.767, 5.956], [9.908, 3.108, 9.609], [10.26, 1.849, 13.177], [5.62, 6.753, 7.418], [9.351, 6.058, 8.482], [1.513, 5.826, 10.02], [8.786, 5.272, 9.77], [4.083, 9.208, 5.941], [4.016, 4.996, 10.234], [2.691, 7.098, 13.089], [9.804, 0.37, 7.175], [9.701, 7.402, 9.3], [4.896, 7.964, 5.217], [0.142, 5.61, 7.577], [4.504, 1.344, 7.94], [0.952, 10.062, 12.555], [3.49, 5.714, 12.7], [0.369, 1.413, 7.88], [4.37, 0.25, 5.517], [4.071, 4.504, 11.786], [9.456, 5.36, 5.221], [1.14, 6.716, 13.192], [3.315, 7.041, 8.522], [1.982, 9.558, 11.393], [6.398, 9.197, 10.398], [8.207, 6.273, 7.368], [3.06, 4.377, 6.276], [7.349, 2.369, 6.964], [7.665, 5.377, 15.72], [10.249, 5.304, 23.473], [6.752, 8.11, 23.528], [8.866, 8.095, 14.783], [1.503, 9.262, 23.098], [10.251, 10.554, 23.474], [8.5, 4.011, 23.102], [5.168, 1.324, 17.77], [1.501, 7.792, 21.707], [1.499, 5.267, 21.515], [3.25, 5.304, 23.469], [7.452, 9.407, 13.976], [6.685, 9.392, 18.993], [3.251, 1.428, 21.999], [4.383, 0.145, 14.301], [8.503, 9.261, 23.102], [6.748, 2.861, 23.529], [6.75, 1.425, 22.004], [1.5, 4.012, 23.097], [8.498, 2.54, 21.716], [9.528, 2.309, 15.694], [3.252, 6.678, 21.999], [8.604, 1.006, 14.523], [5.009, 10.517, 21.516], [6.773, 6.437, 19.935], [3.252, 8.114, 23.524], [5.006, 5.268, 21.517], [5.001, 4.011, 23.099], [6.395, 3.992, 19.153], [1.134, 3.625, 18.189], [1.537, 10.11, 19.206], [8.502, 7.791, 21.713], [9.827, 9.912, 14.892], [10.223, 6.06, 19.668], [8.5, 5.264, 21.519], [8.269, 5.11, 19.397], [3.376, 7.687, 17.837], [6.97, 2.452, 18.022], [5.003, 7.792, 21.711], [10.249, 1.425, 22.002], [1.545, 0.892, 17.722], [6.971, 0.682, 15.795], [7.761, 4.607, 13.817], [8.31, 0.733, 17.877], [8.5, 10.515, 21.519], [6.854, 9.57, 17.016], [6.75, 5.302, 23.476], [10.258, 1.0, 19.82], [3.258, 6.646, 19.816], [4.77, 6.286, 17.626], [1.499, 10.517, 21.515], [8.628, 10.203, 19.537], [10.254, 8.113, 23.525], [5.023, 5.434, 19.361], [5.004, 9.262, 23.1], [1.499, 2.54, 21.708], [1.702, 5.145, 19.307], [3.531, 9.222, 19.165], [6.739, 1.281, 19.928], [8.385, 5.872, 17.602], [6.752, 6.675, 22.003], [5.001, 2.542, 21.71], [10.25, 6.676, 22.001], [6.751, 10.552, 23.478], [3.252, 10.554, 23.468], [8.726, 3.293, 18.702], [3.249, 2.864, 23.523], [1.605, 8.802, 17.526], [4.993, 0.139, 19.455], [3.231, 1.16, 19.841], [10.251, 2.863, 23.526], [10.174, 8.973, 19.279], [8.538, 8.565, 16.812], [3.068, 2.479, 17.894], [5.21, 1.888, 15.109], [3.235, 2.473, 15.766], [1.777, 6.296, 17.69], [1.984, 10.431, 15.244], [10.496, 6.621, 11.404], [3.476, 4.11, 19.271], [9.561, 6.279, 15.366], [10.199, 2.088, 17.753], [10.104, 4.586, 11.886], [0.604, 4.12, 14.296], [6.672, 3.611, 16.378], [8.762, 0.089, 12.334], [10.255, 7.334, 17.748], [5.247, 8.764, 14.304], [5.007, 8.887, 16.618], [6.96, 7.103, 15.117], [7.978, 8.952, 10.596]]}, "notes_on_the_results": {"known_limit": "Where our DFT code holds a lanthanide's 4f shell in the core, it uses pslibrary's PAW files with an added f projector. That projector was set by agreement with VASP, so a repeat in VASP isn't wholly independent. "}, "run_times": ["melt and quench of 2 cells with the learned potential PET-MAD, 64 runs (163 atoms): 2,783 to 5,676 s each on 4 vCPUs (AMD EPYC, Intel Xeon).", "r²SCAN relaxation in our DFT code, 128 runs (163 atoms): 131 to 1,271 s each on 16 vCPUs (AMD EPYC, Intel Xeon).", "HSE06 single point in our DFT code, 4 runs (163 atoms): 660 to 1,453 s each on 16 vCPUs (Intel Xeon)."]}